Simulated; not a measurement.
{"formula": "Na3Y2InO6", "space_group": "C2/m", "property": "refractive index and optical absorption", "method": {"name": "r²SCAN by independent particles, moved to HSE06's gap, without excitons, local fields, phonons or spin–orbit coupling", "program": "dft", "known_error": "In our tests on 54 crystals with direct gaps over 1.2 eV, it missed the refractive index measured below the gap by 3% on average, while Abbe numbers were about a quarter too high, and absorption near the edge was often only half the measured."}, "notes": ["The remaining notes are on the crystal's structure and ground state.", "The gap in r²SCAN is typically 20 to 30% too narrow, by our tests."], "values": {"refractive_index_at_long_wavelengths": 1.82, "electronic_permittivity": 3.33, "refractive_index_at_589_nm": 1.86, "refractive_index_at_589_nm_by_polarisation": {"perpendicular to the ab plane": 1.8, "along a": 1.89, "along b": 1.89}, "birefringence_at_long_wavelengths": 0.083, "birefringence_at_589_nm": 0.09, "abbe_number": 36, "onset_of_direct_absorption_at_1_per_μm_eV": 4.91, "onset_above_band_gap_eV": 0.16, "onset_of_direct_absorption_at_10_per_μm_eV": 5.39, "direct_absorption_at_589_nm_per_μm": 0, "efficiency_of_an_ideal_solar_cell_0.5_μm_thick_by_direct_absorption_percent": 0.0}, "structure": {"cell": {"a": 5.789, "b": 10.032, "c": 5.829, "beta": 109.2}, "sites": [["Na", "2a", 0, 0, 0], ["Na", "4g", 0, 0.3392, 0], ["Y", "4h", 0, 0.167, 0.5], ["In", "2d", 0, 0.5, 0.5], ["O", "4i", 0.2441, 0, 0.7139], ["O", "8j", 0.2348, 0.3366, 0.7153]], "relaxed_in": "r²SCAN", "starting_structure": "a calculated one from the Alexandria database"}, "ground_state": {"method": "r²SCAN", "program": "dft", "energy_above_hull_meV_per_atom": 30, "magnetic_order": "none"}, "notes_on_the_results": {"notes": ["Every transition is moved up by 0.90 eV, which makes the least direct gap 4.90 eV, as in HSE06. The band gap in HSE06 is 4.76 eV, and without phonons nothing is absorbed between the two.", "The transition across r²SCAN's least direct gap, at Γ, is allowed: its Kane energy 2|p|²/m is 4.95 eV, as a mean over polarisations. That is summed over the 3 transitions within about 0.03 eV of the lowest. Another strong transition lies only 0.10 eV higher, and isn't counted.", "Some polarisation reaches 1 per μm at 4.90 eV, and at 5.00 eV all of them do, a spread of 0.10 eV. The first polarisation lies along b and the last perpendicular to the ab plane, 90° apart.", "Up to 12 eV, the mean ε₂, smoothed by 0.1 eV, has peaks of 2.6 at 6.6 eV, 3.7 at 7.6 eV and 4.9 at 8.5 eV.", "The onsets share the error of HSE06's gap. In our tests on crystals other than halides to which it gave 4 to 6 eV, HSE06 missed 14 measured band gaps by 0.4 eV on average, nearly always too narrow, and 28 edges of absorption by as much, either way."]}, "run_times": {"this_property": ["HSE06 single point with band energies (12 atoms, 36 k-points, bands at 4 k-points): 6 s on 16 vCPUs (AMD EPYC).", "r²SCAN single point with independent-particle optics (12 atoms, 5×5×5 k-mesh, 95 bands, k·p interpolation between the k-points): 60 s on 4 vCPUs (Intel Xeon).", "r²SCAN single point with independent-particle optics (12 atoms, 5×5×5 k-mesh, 1 k-point for the optics, 31 empty bands): 20 s on 4 vCPUs (Intel Xeon).", "Together these used 6.9 vCPU-minutes."]}}